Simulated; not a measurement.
{"material": "LaScO₃/PbHf₀.₂₅Ti₀.₇₅O₃ on LaScO₃(001)", "family": "junctions of perovskite oxides", "design": {"substrate": "LaScO3", "face": "001", "first": "LaScO3", "second": "PbHf0.25Ti0.75O3"}, "junction": "LaScO₃/PbHf₀.₂₅Ti₀.₇₅O₃ on LaScO₃(001)", "structure": "perovskite", "substrate": "LaScO₃", "face": "(001)", "method": {"program": "dft", "version": "0.2.0 for most permittivities and relaxations of superlattices", "settings": "PAW at 520 eV. Each layer is relaxed in r²SCAN as a strained bulk crystal. Its band edges are those of a dielectric-dependent hybrid, which is PBE0 with its share of exact exchange set once to the inverse of the layer's electronic permittivity in r²SCAN. r²SCAN adds the shifts from a finer k-mesh and from spin–orbit coupling. The potentials at the atoms of an r²SCAN superlattice line up the two layers, whose middles are held while the interfaces relax, and the barriers are the mean of its two interfaces'."}, "check_against_measurements": {"summary": "The barrier for holes was compared with five measured junctions (Schafranek et al., 2011; Treske et al., 2015; Baniecki et al., 2017; Kim et al., 2019; Hoffmann et al., 2026), which are too few for a verdict. Two of the five are photoemission values that their authors think 0.3 and 0.4 eV too small, and two more junctions were left out since laboratories disagree. Its mean error was 0.58 eV in a value, more than the measured values' mean size of 0.34 eV, and 0.43 eV in a change between two junctions, which beats predicting no change (0.73 eV) only through one of the five. Two barriers calculated as 1.1 eV were measured as 0.16 and 0.30 eV, and one calculated as −0.54 eV as 0.15 eV. HSE06, which hadn't been chosen beforehand, did better on the same five, with 0.37 eV in a value and 0.16 eV in a change. The barrier for electrons did worse than predicting no change, with a mean error of 1.2 eV on six junctions, whose values were derived from valence offsets and gaps, or from tunnelling fits that their authors call underestimates (Kim et al., 2017 and 2019; Cho et al., 2021). Alloys and the gaps are unchecked.", "properties": {"barrier for holes": {"bar": "missed, with too few cases, an error in a change of 0.43 eV, against a bar of 0.35 and 0.73 for predicting no change, and an error in a value of 0.58 eV, against a bar of 0.17", "least_change_taken_as_resolved": "0.75 eV"}}, "failed": {"barrier for electrons": "an error in a change of 0.83 eV, against a bar of 0.13 and 0.27 for predicting no change"}}, "warnings": "An alloy is one small ordered cell, the interfaces are undoped, and the atoms don't vibrate. Whether a layer could be grown, or would relax its strain, separate or take another structure, is untested. Each bulk layer keeps a centre of inversion, so a ferroelectric is calculated unpolarised. The superlattice's free planes can polarise. In five junctions with a titanate, barring their moves in the plane changed the r²SCAN line-up by up to 0.05 eV. Relaxed in the DFT code's r²SCAN, eleven alloys' lattice constants lay from 0.1% below to 0.8% above the interpolated ones, so an alloy's strains can be out by that much. Two B cations in equal amounts are in rock-salt order, whose gap may be far from a random alloy's. The layers share an AO plane at one interface and a BO₂ plane at the other, and the barriers are the mean of the two. Those planes leave no charge even where the cations' valences differ, so any electron gas is left out.", "definitions": "The barrier for electrons is the second layer's conduction edge less the first's, and that for holes is the first's valence edge less the second's. Of the four methods, the last is the result, and the only one that the check against measurements speaks of. The substrate only sets the lattice in the plane. Strain is positive under tension, against a lattice that in an alloy is interpolated linearly between calculated ones.", "barriers_from_the_first_layer_into_the_second_eV": {"r²SCAN": {"electrons": -2.269, "holes": -0.401}, "HSE06": {"electrons": -2.469, "holes": -0.687}, "dielectric-dependent hybrid": {"electrons": -2.693, "holes": -0.984}, "that hybrid with spin–orbit coupling": {"electrons": -2.735, "holes": -0.963}}, "calculated_alignment": "straddling (type I)", "layers": [{"material": "LaScO₃", "is_an_ordered_model_of_an_alloy": false, "strains_along_the_cell_vectors_in_the_plane_percent": [0.0, 0.0], "principal_strains_in_the_plane_percent": [0.0, 0.0], "strain_along_the_growth_percent": -0.12, "mean_bonds_A": {"Sc–O": 2.104}, "mean_B_O_B_angles_degrees": {"in the plane": 149.3, "across the plane": 147.5}, "electronic_permittivity_r2scan": 4.64, "share_of_exact_exchange": 0.216, "orbitals_of_the_edges_r2scan": {"valence": {"O 2p": 0.96, "La 5p": 0.011, "La 5d": 0.019, "La 4f": 0.006}, "conduction": {"O 2p": 0.022, "Sc 3d": 0.63, "La 5d": 0.099, "La 4f": 0.249}}, "gap_eV": {"r²SCAN": 4.437, "HSE06": 5.776, "dielectric-dependent hybrid": 6.172, "that hybrid with spin–orbit coupling": 6.168}, "structure_before_relaxing_A": {"symbols": ["O", "O", "O", "O", "O", "O", "O", "O", "O", "O", "O", "O", "Sc", "Sc", "Sc", "Sc", "La", "La", "La", "La"], "cell": [[5.733, 0.0, 0.0], [0.0, 5.733, 0.0], [0.0, 0.0, 8.107]], "positions": [[1.289925, 1.576575, -0.202692], [4.156425, 1.289925, 0.202692], [1.576575, 4.443075, -0.202692], [4.443075, 4.156425, 0.202692], [0.286626, 0.0, 2.02675], [2.579874, 2.8665, 2.02675], [1.289925, 1.576575, 4.256192], [4.156425, 1.289925, 3.850808], [1.576575, 4.443075, 4.256192], [4.443075, 4.156425, 3.850808], [-0.286626, 0.0, 6.08025], [3.153126, 2.8665, 6.08025], [0.0, 0.0, 0.0], [2.8665, 2.8665, 0.0], [0.0, 0.0, 4.0535], [2.8665, 2.8665, 4.0535], [2.8665, 0.0, 2.02675], [0.0, 2.8665, 2.02675], [2.8665, 0.0, 6.08025], [0.0, 2.8665, 6.08025]]}, "structure_after_relaxing_A": {"symbols": ["O", "O", "O", "O", "O", "O", "O", "O", "O", "O", "O", "O", "Sc", "Sc", "Sc", "Sc", "La", "La", "La", "La"], "cell": [[5.733, 0.0, 0.0], [0.0, 5.733, 0.0], [0.0, 0.0, 8.097501]], "positions": [[1.182107, 1.69116, 7.6738], [4.048607, 1.17534, 0.423701], [1.684393, 4.55766, 7.6738], [4.550893, 4.04184, 0.423701], [0.56364, 0.175148, 2.024375], [2.30286, 3.041648, 2.024375], [1.182107, 1.69116, 4.472452], [4.048607, 1.17534, 3.625049], [1.684393, 4.55766, 4.472452], [4.550893, 4.04184, 3.625049], [5.16936, -0.175148, 6.073126], [3.43014, 2.691352, 6.073126], [0.0, 0.0, -0.0], [2.8665, 2.8665, -0.0], [0.0, 0.0, 4.048751], [2.8665, 2.8665, 4.048751], [2.921745, -0.229547, 2.024375], [-0.055245, 2.636953, 2.024375], [2.811255, 0.229547, 6.073126], [0.055245, 3.096047, 6.073126]]}}, {"material": "PbHf₀.₂₅Ti₀.₇₅O₃", "is_an_ordered_model_of_an_alloy": true, "strains_along_the_cell_vectors_in_the_plane_percent": [1.88, 1.88], "principal_strains_in_the_plane_percent": [1.88, 1.88], "strain_along_the_growth_percent": -1.47, "mean_bonds_A": {"Hf–O": 2.08, "Ti–O": 1.995}, "mean_B_O_B_angles_degrees": {"in the plane": 168.9, "across the plane": 166.0}, "electronic_permittivity_r2scan": 7.07, "share_of_exact_exchange": 0.141, "orbitals_of_the_edges_r2scan": {"valence": {"O 2p": 0.753, "Pb 6s": 0.244}, "conduction": {"Ti 3d": 0.993}}, "gap_eV": {"r²SCAN": 1.767, "HSE06": 2.62, "dielectric-dependent hybrid": 2.495, "that hybrid with spin–orbit coupling": 2.471}, "structure_before_relaxing_A": {"symbols": ["O", "O", "O", "O", "O", "O", "O", "O", "O", "O", "O", "O", "Hf", "Ti", "Ti", "Ti", "Pb", "Pb", "Pb", "Pb"], "cell": [[5.733, 0.0, 0.0], [0.0, 5.733, 0.0], [0.0, 0.0, 7.868398]], "positions": [[1.289925, 1.576575, -0.196729], [4.156425, 1.289925, 0.196729], [1.576575, 4.443075, -0.196729], [4.443075, 4.156425, 0.196729], [0.286622, 0.0, 1.9671], [2.579878, 2.8665, 1.9671], [1.289925, 1.576575, 4.130928], [4.156425, 1.289925, 3.73747], [1.576575, 4.443075, 4.130928], [4.443075, 4.156425, 3.73747], [-0.286622, 0.0, 5.901299], [3.153122, 2.8665, 5.901299], [0.0, 0.0, 0.0], [2.8665, 2.8665, 0.0], [0.0, 0.0, 3.934199], [2.8665, 2.8665, 3.934199], [2.8665, 0.0, 1.9671], [0.0, 2.8665, 1.9671], [2.8665, 0.0, 5.901299], [0.0, 2.8665, 5.901299]]}, "structure_after_relaxing_A": {"symbols": ["O", "O", "O", "O", "O", "O", "O", "O", "O", "O", "O", "O", "Hf", "Ti", "Ti", "Ti", "Pb", "Pb", "Pb", "Pb"], "cell": [[5.733, 0.0, 0.0], [0.0, 5.733, 0.0], [-0.019161, -0.000354, 7.840049]], "positions": [[1.454403, 1.473223, 7.63622], [4.255774, 1.46989, 0.204025], [1.458065, 4.262756, 7.636023], [4.259436, 4.259423, 0.203829], [0.248795, -0.000345, 2.035923], [2.634268, 2.866701, 1.983335], [1.424484, 1.435439, 4.109062], [4.288866, 1.435032, 3.730723], [1.424972, 4.297614, 4.109326], [4.289355, 4.297207, 3.730986], [5.465044, -9e-06, 5.804126], [3.07957, 2.865945, 5.856713], [0.0, 0.0, -0.0], [2.8665, 2.8665, 0.0], [-0.009581, -0.000177, 3.920024], [2.856919, 2.866323, 3.920024], [2.897625, -0.000272, 2.011104], [-0.094575, 2.8664, 2.013284], [2.816214, -8.2e-05, 5.828945], [0.075414, 2.866246, 5.826765]]}}], "superlattice": {"thicknesses_A": {"LaScO₃": 22.3, "PbHf₀.₂₅Ti₀.₇₅O₃": 25.5}, "atoms_held": [1, 3, 6, 8, 11, 14, 17, 20, 23, 26, 29, 31, 34, 36, 39, 42, 45, 48, 51, 53, 56, 59, 63, 66, 70, 73, 76, 79, 82, 85, 89, 92, 95, 98, 102, 105, 108, 111, 115, 118], "structure_before_relaxing_A": {"symbols": ["O", "O", "O", "O", "O", "O", "O", "O", "O", "O", "O", "O", "O", "O", "O", "O", "O", "O", "O", "O", "O", "O", "O", "O", "O", "O", "O", "O", "O", "O", "O", "O", "O", "Sc", "Sc", "Sc", "Sc", "Sc", "Sc", "Sc", "Sc", "Sc", "Sc", "Sc", "La", "La", "La", "La", "La", "La", "La", "La", "La", "La", "La", "O", "O", "O", "O", "O", "O", "O", "O", "O", "O", "O", "O", "O", "O", "O", "O", "O", "O", "O", "O", "O", "O", "O", "O", "O", "O", "O", "O", "O", "O", "O", "O", "O", "O", "O", "O", "O", "O", "O", "Hf", "Hf", "Hf", "Ti", "Ti", "Ti", "Ti", "Ti", "Ti", "Ti", "Ti", "Ti", "Ti", "Pb", "Pb", "Pb", "Pb", "Pb", "Pb", "Pb", "Pb", "Pb", "Pb", "Pb", "Pb", "Pb"], "cell": [[5.733, 0.0, 0.0], [0.0, 5.733, 0.0], [-0.062273, -0.00115, 47.748287]], "positions": [[1.119834, 1.69001, 47.324586], [1.182107, 1.69116, 7.6738], [1.182107, 1.69116, 15.771301], [4.048607, 1.17534, 8.521202], [4.048607, 1.17534, 16.618703], [1.62212, 4.55651, 47.324586], [1.684393, 4.55766, 7.6738], [1.684393, 4.55766, 15.771301], [4.550893, 4.04184, 8.521202], [4.550893, 4.04184, 16.618703], [0.56364, 0.175148, 2.024375], [0.56364, 0.175148, 10.121876], [0.56364, 0.175148, 18.219377], [2.30286, 3.041648, 2.024375], [2.30286, 3.041648, 10.121876], [2.30286, 3.041648, 18.219377], [1.182107, 1.69116, 4.472452], [1.182107, 1.69116, 12.569953], [1.182107, 1.69116, 20.667454], [4.048607, 1.17534, 3.625049], [4.048607, 1.17534, 11.72255], [4.048607, 1.17534, 19.820051], [1.684393, 4.55766, 4.472452], [1.684393, 4.55766, 12.569953], [1.684393, 4.55766, 20.667454], [4.550893, 4.04184, 3.625049], [4.550893, 4.04184, 11.72255], [4.550893, 4.04184, 19.820051], [5.16936, 5.557852, 6.073126], [5.16936, 5.557852, 14.170627], [3.43014, 2.691352, 6.073126], [3.43014, 2.691352, 14.170627], [3.43014, 2.691352, 22.268128], [-0.0, -0.0, -0.0], [-0.0, -0.0, 8.097501], [-0.0, -0.0, 16.195002], [2.8665, 2.8665, 8.097501], [2.8665, 2.8665, 16.195002], [-0.0, -0.0, 4.048751], [-0.0, -0.0, 12.146252], [-0.0, -0.0, 20.243753], [2.8665, 2.8665, 4.048751], [2.8665, 2.8665, 12.146252], [2.8665, 2.8665, 20.243753], [2.921745, 5.503453, 2.024375], [2.921745, 5.503453, 10.121876], [2.921745, 5.503453, 18.219377], [5.677755, 2.636953, 2.024375], [5.677755, 2.636953, 10.121876], [5.677755, 2.636953, 18.219377], [2.811255, 0.229547, 6.073126], [2.811255, 0.229547, 14.170627], [0.055245, 3.096047, 6.073126], [0.055245, 3.096047, 14.170627], [0.055245, 3.096047, 22.268128], [1.468774, 1.473488, 24.024311], [1.449613, 1.473134, 31.86436], [1.430452, 1.47278, 39.704409], [4.250984, 1.469801, 24.432165], [4.231823, 1.469447, 32.272214], [4.212662, 1.469093, 40.112263], [4.255774, 1.46989, 0.204025], [1.472436, 4.263022, 24.024114], [1.453275, 4.262668, 31.864163], [1.434114, 4.262314, 39.704212], [4.254646, 4.259334, 24.431969], [4.235485, 4.25898, 32.272018], [4.216324, 4.258626, 40.112067], [4.259436, 4.259423, 0.203829], [0.244005, -0.000434, 26.264063], [0.224844, -0.000788, 34.104112], [0.205683, 5.731858, 41.944161], [2.629478, 2.866612, 26.211475], [2.610317, 2.866258, 34.051524], [2.591156, 2.865904, 41.891573], [1.419694, 1.43535, 28.337202], [1.400533, 1.434996, 36.177251], [1.381372, 1.434642, 44.0173], [4.284076, 1.434944, 27.958863], [4.264915, 1.43459, 35.798912], [4.245754, 1.434236, 43.638961], [1.420182, 4.297526, 28.337466], [1.401021, 4.297172, 36.177515], [1.38186, 4.296818, 44.017564], [4.284565, 4.297119, 27.959126], [4.265404, 4.296764, 35.799175], [4.246243, 4.29641, 43.639224], [5.479415, 0.000256, 22.192217], [5.460254, -9.8e-05, 30.032266], [5.441093, -0.000452, 37.872315], [5.421932, -0.000806, 45.712364], [3.07478, 2.865857, 30.084853], [3.055619, 2.865502, 37.924902], [3.036458, 2.865148, 45.764951], [-0.00479, -8.9e-05, 24.22814], [-0.023951, -0.000443, 32.068189], [-0.043112, -0.000797, 39.908238], [2.86171, 2.866412, 24.22814], [2.842549, 2.866058, 32.068189], [2.823388, 2.865704, 39.908238], [2.8665, 2.8665, 0.0], [-0.014371, -0.000266, 28.148164], [-0.033532, -0.00062, 35.988213], [-0.052693, -0.000974, 43.828262], [2.852129, 2.866234, 28.148164], [2.832968, 2.86588, 35.988213], [2.813807, 2.865526, 43.828262], [2.892835, -0.000361, 26.239244], [2.873674, -0.000715, 34.079293], [2.854513, 5.731932, 41.919342], [5.633635, 2.866312, 26.241424], [5.614474, 2.865958, 34.081473], [5.595313, 2.865604, 41.921522], [2.830585, 0.000183, 22.217036], [2.811424, -0.000171, 30.057085], [2.792263, -0.000525, 37.897134], [2.773102, -0.000879, 45.737183], [0.070624, 2.866158, 30.054905], [0.051463, 2.865804, 37.894954], [0.032302, 2.86545, 45.735003]]}, "structure_after_relaxing_A": {"symbols": ["O", "O", "O", "O", "O", "O", "O", "O", "O", "O", "O", "O", "O", "O", "O", "O", "O", "O", "O", "O", "O", "O", "O", "O", "O", "O", "O", "O", "O", "O", "O", "O", "O", "Sc", "Sc", "Sc", "Sc", "Sc", "Sc", "Sc", "Sc", "Sc", "Sc", "Sc", "La", "La", "La", "La", "La", "La", "La", "La", "La", "La", "La", "O", "O", "O", "O", "O", "O", "O", "O", "O", "O", "O", "O", "O", "O", "O", "O", "O", "O", "O", "O", "O", "O", "O", "O", "O", "O", "O", "O", "O", "O", "O", "O", "O", "O", "O", "O", "O", "O", "O", "Hf", "Hf", "Hf", "Ti", "Ti", "Ti", "Ti", "Ti", "Ti", "Ti", "Ti", "Ti", "Ti", "Pb", "Pb", "Pb", "Pb", "Pb", "Pb", "Pb", "Pb", "Pb", "Pb", "Pb", "Pb", "Pb"], "cell": [[5.733, 0.0, 0.0], [0.0, 5.733, 0.0], [-0.062273, -0.00115, 47.748287]], "positions": [[1.267769, 1.668352, 47.647801], [1.182107, 1.69116, 7.6738], [1.178753, 1.687656, 15.753981], [4.048607, 1.17534, 8.521202], [4.039442, 1.164145, 16.599905], [1.612492, 4.450331, 47.666472], [1.684393, 4.55766, 7.6738], [1.682771, 4.553369, 15.771272], [4.550893, 4.04184, 8.521202], [4.543388, 4.041119, 16.613628], [0.491184, 0.163393, 2.04866], [0.56364, 0.175148, 10.121876], [0.552557, 0.172785, 18.185135], [2.391594, 2.978766, 2.002403], [2.30286, 3.041648, 10.121876], [2.320302, 3.005712, 18.195987], [1.166379, 1.711257, 4.450399], [1.182107, 1.69116, 12.569953], [1.052532, 1.78288, 20.548228], [4.024985, 1.159333, 3.644846], [4.048607, 1.17534, 11.72255], [4.038558, 1.173879, 19.800139], [1.704443, 4.574374, 4.423169], [1.684393, 4.55766, 12.569953], [1.668148, 4.535063, 20.484047], [4.569316, 4.022201, 3.645456], [4.550893, 4.04184, 11.72255], [4.540498, 4.016947, 19.861543], [5.171361, 5.555326, 6.076579], [5.16936, 5.557852, 14.170627], [3.425471, 2.69068, 6.072214], [3.43014, 2.691352, 14.170627], [3.265427, 3.035484, 22.304588], [0.01551, -0.088109, 0.048985], [0.0, 0.0, 8.097501], [-0.008384, 0.000833, 16.179977], [2.8665, 2.8665, 8.097501], [2.867396, 2.854951, 16.182009], [-0.01954, 0.006698, 4.054441], [0.0, 0.0, 12.146252], [0.004687, -0.011624, 20.182351], [2.883884, 2.864967, 4.054368], [2.8665, 2.8665, 12.146252], [2.823006, 2.803143, 20.201989], [2.882181, 5.521612, 2.004178], [2.921745, 5.503453, 10.121876], [2.906646, 5.474632, 18.202142], [5.688285, 2.666435, 2.006129], [5.677755, 2.636953, 10.121876], [5.673515, 2.637331, 18.21867], [2.809074, 0.227832, 6.064724], [2.811255, 0.229547, 14.170627], [0.053988, 3.095271, 6.068962], [0.055245, 3.096047, 14.170627], [0.005049, 3.006925, 22.21267], [1.426004, 1.60536, 23.948626], [1.449613, 1.473134, 31.86436], [1.394322, 1.536856, 39.737294], [4.350824, 1.6269, 24.317754], [4.231823, 1.469447, 32.272214], [4.220455, 1.517737, 40.044366], [4.12422, 1.390013, 0.426081], [1.441265, 4.309807, 23.969922], [1.453275, 4.262668, 31.864163], [1.441994, 4.316415, 39.727422], [4.238823, 4.363779, 24.477655], [4.235485, 4.25898, 32.272018], [4.177772, 4.314065, 40.069289], [4.381566, 4.153616, 0.461341], [0.194844, 0.206554, 26.266442], [0.224844, -0.000788, 34.104112], [0.128642, 5.896867, 41.964139], [2.631057, 2.997418, 26.207049], [2.610317, 2.866258, 34.051524], [2.615338, 2.985616, 41.909562], [1.431095, 1.555124, 28.315786], [1.400533, 1.434996, 36.177251], [1.376974, 1.582582, 43.984634], [4.294422, 1.555121, 28.008701], [4.264915, 1.43459, 35.798912], [4.2492, 1.537049, 43.726944], [1.403377, 4.408193, 28.286042], [1.401021, 4.297172, 36.177515], [1.387055, 4.417772, 43.992785], [4.284283, 4.415104, 27.985738], [4.265404, 4.296764, 35.799175], [4.246878, 4.380994, 43.722767], [5.381288, -0.164526, 22.224739], [5.491934, 0.14227, 30.027812], [5.441093, -0.000452, 37.872315], [5.496414, 0.175282, 45.742488], [3.064451, 2.997311, 30.088224], [3.055619, 2.865502, 37.924902], [3.024595, 2.985818, 45.835015], [0.005492, 0.022006, 24.214344], [-0.023951, -0.000443, 32.068189], [-0.0447, -0.049304, 39.917644], [2.91079, 2.831267, 24.182215], [2.842549, 2.866058, 32.068189], [2.874087, 2.79944, 39.883895], [2.817999, 2.787065, 0.060297], [-0.006575, -0.143943, 28.14506], [-0.033532, -0.00062, 35.988213], [-0.071551, -0.177029, 43.880426], [2.883004, 2.690936, 28.148991], [2.832968, 2.86588, 35.988213], [2.851262, 2.689438, 43.851439], [2.912654, -0.321683, 26.233857], [2.873674, -0.000715, 34.079293], [2.831471, 5.400223, 41.90725], [5.78382, 2.678717, 26.261892], [5.614474, 2.865958, 34.081473], [5.781252, 2.607184, 41.942926], [2.844912, -0.118582, 22.166555], [2.839624, -0.260142, 30.074771], [2.792263, -0.000525, 37.897134], [2.757599, -0.313905, 45.780792], [0.056217, 2.665609, 30.075427], [0.051463, 2.865804, 37.894954], [-0.025453, 2.580008, 45.750713]]}}, "run_times": ["r²SCAN relaxation of a strained layer in the DFT code, 4 runs (20 atoms): 45 to 71 s each on 16 vCPUs (AMD EPYC, Intel Xeon).", "r²SCAN bands and permittivity of a strained layer in the DFT code, 2 runs (20 atoms): 61 to 266 s each on 16 vCPUs (AMD EPYC, Intel Xeon).", "r²SCAN, HSE06, dielectric-dependent hybrid and spin–orbit levels of a strained layer in the DFT code, 2 runs (20 atoms): 133 to 402 s each on 16 vCPUs (AMD EPYC, Intel Xeon).", "r²SCAN relaxation of the superlattice (120 atoms): 516 s on 16 vCPUs (Intel Xeon)."]}